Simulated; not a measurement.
{"formula": "La2Ni4CuB4", "space_group": "C2/m", "property": "electric field gradients and quadrupole couplings", "method": {"name": "r²SCAN", "program": "our DFT code", "known_error": "In our tests on 74 crystals, 83 quadrupole couplings of various elements lay typically 10% from the measured ones, and within 25% four times in five, though small ones can be far off."}, "notes": ["The gradients are for atoms at rest. Vzz is the tensor's principal value of largest size. A coupling is the size of eQVzz/h, for the isotope's tabulated quadrupole moment Q (Stone, IAEA, INDC(NDS)-0833, 2021). A site's number counts its element's sites in the structure's order.", "The gradient at Ni is less sure than the known error says. In our repeats of gradients over 0.3 × 10²¹ V/m² that passed our other checks, our DFT code's and VASP's sizes differed by over a quarter at 17 of 48 sites of Ni and 12 of 44 of Ir, against 4% of all others."], "caution": "Some of these results are doubtful; see the notes after them.", "structure": {"cell": {"a": 9.71, "b": 5.224, "c": 6.726, "beta": 124.07}, "sites": [["La", "4i", 0.264, 0, 0.8402], ["Ni", "8j", 0.0803, 0.2554, 0.3766], ["Cu", "2a", 0, 0, 0], ["B", "4i", 0.2243, 0, 0.3458], ["B", "4i", 0.4043, 0, 0.3617]], "relaxed_in": "r²SCAN", "starting_structure": "a calculated one, made by putting other elements into a structure from the Materials Project or the Crystallography Open Database and relaxing it with the learned potential PET-OMat"}, "values": {"sites": {"La": {"Vzz_1e21_V_per_m2": -7.02, "asymmetry": 0.28, "isotope": "139La", "quadrupole_coupling_size_MHz": 35.0, "highest_NQR_line_MHz": 7.43}, "Ni": {"Vzz_1e21_V_per_m2": -2.81, "asymmetry": 0.09, "isotope": "61Ni", "quadrupole_coupling_size_MHz": 11.0, "highest_NQR_line_MHz": 5.51}, "Cu": {"Vzz_1e21_V_per_m2": -6.21, "asymmetry": 0.63, "Vzz_axis": "at 25° to its shortest bond (to B)", "isotope": "63Cu", "quadrupole_coupling_size_MHz": 33.0, "highest_NQR_line_MHz": 17.6}, "B1": {"Vzz_1e21_V_per_m2": -1.01, "asymmetry": 0.79, "isotope": "11B", "quadrupole_coupling_size_MHz": 0.989, "highest_NQR_line_MHz": 0.543}, "B2": {"Vzz_1e21_V_per_m2": -0.93, "asymmetry": 0.32, "isotope": "11B", "quadrupole_coupling_size_MHz": 0.913, "highest_NQR_line_MHz": 0.464}}}, "ground_state": {"method": "r²SCAN", "program": "our DFT code", "energy_above_hull_meV_per_atom": 6, "magnetic_order": "none"}, "notes_on_the_results": {"notes": ["By Löwdin's projections, Cu's d orbitals hold 9.65 electrons, and dxy + dx²−y² − (dxz + dyz)/2 − dz² is +0.09, with z along the axis of Vzz. These counts move charge from anions to cations, so they compare only between sites with like neighbours, and to about 0.03 electron. A positive imbalance makes Vzz more positive, but uneven p orbitals, which aren't counted, often outweigh it.", "At La, Ni, B1 and B2, a coarser mesh of k-points may change the gradient by up to a quarter, or by 0.04 × 10²¹ V/m² where it is small."]}, "run_times": {"this_property": ["Our DFT code, r²SCAN single point with electric field gradients, 2 runs (11 atoms): 13 s (600 k-points) and 22 s (1,344 k-points) on 16 vCPUs (AMD EPYC).", "Our DFT code, r²SCAN single point (11 atoms, 600 k-points): 18 s on 16 vCPUs (AMD EPYC).", "Together these used 14 vCPU-minutes."]}}